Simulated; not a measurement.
{"formula": "Ag2GeS3", "space_group": "Cmc2_1", "property": "the gap in a hybrid whose exact exchange follows the crystal's screening at every distance", "method": {"name": "a range-separated dielectric-dependent hybrid, starting from the crystal as relaxed in r²SCAN", "program": "dft", "run_in": "DD-RSH-CAM with spin–orbit coupling", "in_general": "DD-RSH-CAM (Chen et al., 2018, Phys. Rev. Materials 2, 073803) has full exact exchange at short range, and at long range a share 1/ε∞, by r²SCAN. Elements beyond Ni bring spin–orbit coupling, except beside some lanthanides. Zero-point motion is omitted. On 37 semiconductors without O or Cu, at measured cells, its mean error was 0.16 eV, and plain HSE06's 0.22. Many oxides' gaps are 0.5 to 1 eV too wide. The DFT code gives the permittivity, the screening and the levels. Our own scripts fit the range, and find the band edges, taking levels between the k-mesh's points from a like hybrid of shorter range."}, "notes": ["The DFT code calculated the crystal as relaxed in r²SCAN, with no atom moved, and made its orbitals self-consistent in the dielectric-dependent hybrid DD-RSH-CAM. Here its share of exact exchange falls from 100% at short range to 13.9% at long range, and the rest is PBE's. The share is half way down when two electrons are 0.38 Å apart."], "structure": {"cell": {"a": 11.814, "b": 7.04, "c": 6.451}, "sites": [["Ag", "8b", 0.1549, 0.1475, 0], ["Ge", "4a", 0, 0.3407, 0.4713], ["S", "4a", 0, 0.3592, 0.8348], ["S", "8b", 0.1565, 0.1956, 0.3889]], "relaxed_in": "r²SCAN", "starting_structure": "a calculated one from the Materials Project"}, "values": {"band_gap_by_DD-RSH-CAM_in_eV": 2.04, "excess_of_the_least_direct_gap_over_the_band_gap_by_DD-RSH-CAM_in_eV": 0.17, "electronic_permittivity_by_r²SCAN": 7.2, "inverse_range_of_the_screening_in_Å⁻¹": 1.25}, "notes_on_the_results": {"notes": ["The share at long range is the inverse of the electronic permittivity, which by perturbation theory in r²SCAN is 7.20, the mean of the principal values 6.83, 7.10 and 7.66.", "The inverse range, μ = 1.25 Å⁻¹, is fitted to the screening, as calculated at 1132 wavevectors in the random-phase approximation on r²SCAN's bands.", "Band gap in DD-RSH-CAM, with spin–orbit coupling: 2.04 eV, indirect, from a point near k = (1, 0.19, 0) to Γ. The least direct gap is 2.21 eV, at Γ. Without the coupling the band gap is 2.06 eV. The change that the coupling makes was found on a coarser k-mesh. Here k is in the reciprocal axes of the conventional cell."]}, "run_times": {"this_calculation": ["r²SCAN DFPT permittivity and Born charges with their ground state (12 atoms, 96 k-points, further k-points of its own for the field's response): 66 s on 16 vCPUs (AMD EPYC).", "RPA@r²SCAN dielectric matrix at one q-point with its ground state (12 atoms, 4 k-points, 1,119 empty bands, 150 eV screening cutoff): 29 s on 16 vCPUs (AMD EPYC).", "DD-RSH-CAM single point, 2 runs (12 atoms): 39 s (3×3×3 k-mesh) and 1.8 min (64 k-points) on 16 vCPUs.", "DD-RSH-CAM's screened stand-in single point with band energies, 2 runs (12 atoms): 67 s (3×3×3 k-mesh, bands at 5 k-points) and 98 s (64 k-points, bands at 1 k-point) on 16 vCPUs.", "r²SCAN+SOC single point with band energies (12 atoms, 48 k-points, with a search for the band edges over many further k-points): 20 s on 16 vCPUs (Intel Xeon).", "DD-RSH-CAM+SOC single point (12 atoms, 3×3×3 k-mesh): 3.7 min on 16 vCPUs (Intel Xeon).", "DD-RSH-CAM's screened stand-in+SOC single point with band energies (12 atoms, 3×3×3 k-mesh, bands at 2 k-points): 3.8 min on 32 vCPUs (AMD EPYC).", "Together these used 4.9 vCPU-hours."]}}